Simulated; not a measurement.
{"formula": "Hf3NbAl8", "space_group": "R3m", "property": "surface energy and work function", "of": {"face": "(0 0 0 1)", "terminations": ["3 Al, with Hf at 1.61 Å, Al at 2.15 Å, Hf at 2.71 Å, 3 Al at 4.28 Å and Nb at 5.86 Å beneath it as cut", "Hf, with Al at 0.51 Å and Nb at 1.05 Å beneath it as cut"]}, "method": {"name": "r²SCAN on a slab", "program": "dft", "known_error": "In our r²SCAN tests, work functions were 0.2 eV too low on average and up to 0.7 (37 faces of 16 crystals), and five elements' mean surface energies within 21% of measurement; compounds' are untested."}, "notes": ["The surface stress is rough: in our test on one face of a metal, it went from 0.8 to 1.9 N/m with the mesh and the thickness.", "The cut breaks 25.4 Hf–Al (3.07 Å), 12.7 Al–Al (2.60 Å), 12.7 Nb–Al (3.06 Å) and 4.2 Hf–Hf (3.22 Å) bonds per nm², for the two new faces together.", "The slab's two sides differ, so its energy and stress are their means, and any pair of numbers is in the order of the terminations.", "The slab is bare and stoichiometric. A learned potential (PET-OMat) chose its cut and starting positions, from which r²SCAN relaxed it, with its middle held. A reconstruction may have been missed, and no other thickness was tried.", "The values leave out spin–orbit coupling."], "structure": {"cell": {"a": 5.218, "c": 25.581}, "sites": [["Hf", "3a", 0, 0, 0], ["Hf", "3a", 0, 0, 0.126], ["Hf", "3a", 0, 0, 0.5024], ["Nb", "3a", 0, 0, 0.6255], ["Al", "3a", 0, 0, 0.3134], ["Al", "3a", 0, 0, 0.8137], ["Al", "9b", 0.1664, 0.8336, 0.8971], ["Al", "9b", 0.1665, 0.8335, 0.3964]], "relaxed_in": "r²SCAN", "starting_structure": "a calculated one from the Alexandria database", "slab": {"atoms": 24, "thickness_A": 17.1, "surface_cell": {"a": 5.22, "b": 5.22, "gamma": 120.0}}}, "values": {"mean_surface_energy_J_per_m2": 1.51, "work_function_eV": [4.12, 3.59], "mean_tensile_surface_stress_averaged_over_directions_N_per_m": 2.3, "outer_atoms_move_out_from_slab_middle_A": [{"Al": -0.03}, {"Hf": -0.17}]}, "ground_state": {"method": "r²SCAN", "program": "dft", "energy_above_hull_meV_per_atom": 32, "magnetic_order": "none"}, "notes_on_the_results": {"notes": ["Another cut of this face gives 1.52 J/m², as the mean of its two sides."]}, "run_times": {"this_property": ["The learned potential PET-OMat, first guess at the structure, which DFT may not use (12 atoms): 7 s on 4 vCPUs (AMD EPYC).", "The learned potential PET-OMat, screening and relaxations of candidate slabs, 3 runs (at most 112 atoms): from 52 s (1 face) to 3.2 min (12 faces) on 16 vCPUs, summing to 5.7 min.", "r²SCAN relaxation in a fixed cell, 6 runs (cell with vacuum): from 20 s (24 atoms, 49 k-points, 5 steps) to 3.3 min (72 atoms, 16 k-points, 5 steps) on 16 vCPUs (Intel Xeon), summing to 7.8 min.", "r²SCAN single point, 10 runs: from 21 s (24 atoms, 121 k-points, cell with vacuum) to 3.5 min (72 atoms, 36 k-points, cell with vacuum) on 16 vCPUs, summing to 13 min.", "Together these used 7.1 vCPU-hours.", "These runs were for 6 cuts of its faces together."]}}